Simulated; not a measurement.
{"formula": "Rb2NbI4Cl2", "space_group": "C2/m", "property": "electric field gradients and quadrupole couplings", "method": {"name": "r²SCAN+rVV10", "program": "dft", "known_error": "In our tests on 74 crystals, none a known magnet or with a U, 83 quadrupole couplings lay typically 10% from the measured ones, but small ones can be far off, and in four salts with nearly degenerate d orbitals Fe's Mössbauer splittings were mostly 1.6 to 3 times too large."}, "notes": ["The gradients are for atoms at rest. Vzz is the tensor's principal value of largest size. A coupling is the size of eQVzz/h, for the isotope's tabulated quadrupole moment Q (Stone, IAEA, INDC(NDS)-0833, 2021).", "Spin–orbit coupling is left out, which can move the gradients at and beside I. In our tests it moved some heavy elements' by next to nothing, and Bi's in Bi₂Se₃ by over half.", "The gradients are those of the magnetic state, whose order, uneven filling of the orbitals or slight distortion can give a site a gradient or an asymmetry that the structure's symmetry forbids. Where it makes a site's atoms differ, the largest is given. An NQR line leaves out the hyperfine field of that order, which would split it.", "The remaining notes are on the crystal's structure and ground state.", "Without a U, the gap in r²SCAN+rVV10 of a compound with moments on an open d shell can be several times too narrow.", "r²SCAN+rVV10 can choose the wrong magnetic order, or give one to a crystal that really has none."], "values": {"sites": {"Rb": {"Vzz_1e21_V_per_m2": -0.96, "asymmetry": 0.37, "isotope": "87Rb", "quadrupole_coupling_size_MHz": 3.09, "highest_NQR_line_MHz": 1.58}, "Nb": {"Vzz_1e21_V_per_m2": 2.11, "asymmetry": 0.15, "isotope": "93Nb", "quadrupole_coupling_size_MHz": 16.3, "highest_NQR_line_MHz": 2.71}, "I": {"Vzz_1e21_V_per_m2": 30.5, "asymmetry": 0.17, "isotope": "127I", "quadrupole_coupling_size_MHz": 507, "highest_NQR_line_MHz": 151}, "Cl": {"Vzz_1e21_V_per_m2": 5.8, "asymmetry": 0.24, "Vzz_axis": "towards a neighbouring Nb", "isotope": "35Cl", "quadrupole_coupling_size_MHz": 11.5, "highest_NQR_line_MHz": 5.78}}}, "structure": {"cell": {"a": 12.59, "b": 8.137, "c": 6.349, "beta": 97.09}, "sites": [["Rb", "4i", 0.3464, 0, 0.7102], ["Nb", "2a", 0, 0, 0], ["I", "8j", 0.1048, 0.2486, 0.7888], ["Cl", "4i", 0.1431, 0, 0.2772]], "relaxed_in": "r²SCAN+rVV10", "starting_structure": "a calculated one from the Alexandria database"}, "ground_state": {"method": "r²SCAN+rVV10", "program": "dft", "energy_above_hull_meV_per_atom": 9, "magnetic_order": "antiferromagnetic"}, "notes_on_the_results": {"notes": ["By Löwdin's projections, Cl's p orbital along the axis of Vzz holds 1.74 electrons, and the two across it 1.83 each on average. These counts move charge from anions to cations, so they compare only between sites with like neighbours, and to about 0.03 electron. In our tests an imbalance of under 0.2 electron followed the gradient poorly."]}, "run_times": {"this_property": ["r²SCAN+rVV10 single point with electric field gradients (18 atoms, 72 k-points, spin-polarised): 77 s on 16 vCPUs (Intel Xeon).", "r²SCAN+rVV10 single point (18 atoms, 72 k-points, spin-polarised): 1.7 min on 16 vCPUs (Intel Xeon).", "Together these used 48 vCPU-minutes."]}}